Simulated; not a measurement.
{"reaction": "Al(NEtMe)3 + H2O → Al(NEtMe)2(OH) + HNEtMe", "what": "Exchange of NEtMe in tris(ethylmethylamido)aluminium with H2O, in the gas", "ligands": {"NEtMe": "ethylmethylamido", "OH": "hydroxo"}, "about": "Each species is calculated as one uncharged molecule in vacuum, in its lowest form found, whatever its form in a real solid, liquid or vapour. Molecules are chosen to fill series, and some have never been made.", "series": ["Exchange of NEtMe in M(NEtMe)3 with H2O, in the gas", "Exchange of X in AlX3 with H2O, in the gas", "Exchange of NEtMe in Al(NEtMe)3 with a co-reactant, in the gas"], "method": {"program": "The DFT code, in Gaussian basis sets, with all electrons and scalar relativity (X2C).", "structures": "Shapes, conformers and spins were searched with the learned potential OrbMol-v2. The lowest few of each spin were then relaxed in PBE0-D3(BJ), which also gave the harmonic vibrations. That used x2c-TZVPPall on C and H, and the energies' basis on other atoms.", "energies": "Single points on those structures, each with a search for lower electronic states, in x2c-TZVPPall (quadruple zeta from K on) with added diffuse functions, and with no counterpoise correction. Open shells are unrestricted, and so is a singlet where that lowers it. Each species has the spin that is lowest in ωB97M-V, which is the main method. ωB97M(2) is a double hybrid.", "CCSD(T)": "On restricted Hartree–Fock orbitals, in x2c-TZVPPall, plus MP2's change on going to x2c-QZVPPall with added diffuse functions. Hf to Hg instead have cc-pwCVTZ-PP and cc-pwCVQZ-PP, with core potentials. The valence is correlated, with any shells just under it, and the rest is frozen. It isn't extrapolated to a complete basis.", "thermal_terms": "An ideal gas at 1 bar, of rigid rotors with PBE0-D3(BJ)'s unscaled harmonic vibrations. The entropy of modes under about 100 cm⁻¹ is damped by Grimme's formula. Only one conformer counts, so entropies and free energies of floppy molecules are rough. All the methods share these terms, and the spin–orbit shift.", "charges_and_bond_orders": "Intrinsic charges and spin populations come from the DFT code's own form of intrinsic atomic orbitals, and bond orders are Wiberg–Mayer indices in similar orbitals.", "spin_orbit_coupling": "Only degenerate radicals' first-order lowering is counted, from their PBE0 orbitals, or for a free atom from the DFT code's built-in PBE atom."}, "check_against_measurements": "This reaction counts as unchecked, as the check had too few cases like it. On 30 measured exchange enthalpies (nearly all the mean, per ligand, of replacing all of a centre's halides, methyls or hydrides with HF or water), ωB97M-V is off by a mean of 5 kJ/mol (11%), and passes the marks that were set beforehand.", "check_of_the_search": "Of 139 random reactions that were searched again, with 2.5 times the effort and other random starts, 0 of 263 species and 2 of 32 saddles came out over 4 kJ/mol lower. The largest fall in a barrier was 41 kJ/mol (13%). The reaction enthalpies moved by a mean of 0.1 kJ/mol (0.04%). That leaves out 1 whose repeat hadn't ended.", "products_less_reactants": {"enthalpy_at_298_K_kJ_per_mol": {"ωB97M-V": -53.6, "PBE0-D3(BJ)": -50.9, "r²SCAN-D4": -56.4, "ωB97M(2)": -53.8, "CCSD(T)": -53.2}, "agreement": "The 5 values agree on its sign. They span 5 kJ/mol, or 10% of ωB97M-V's.", "its_parts_kJ_per_mol": {"ωB97M-V electronic energy": -55.8, "spin–orbit shift": 0.0, "PBE0-D3(BJ) zero-point energy": 6.2, "heating to 298 K": -4.0}, "PBE0-D3(BJ)_entropy_at_298_K_J_per_mol_K": 39, "ωB97M-V_Gibbs_energy_at_1_bar_kJ_per_mol": {"298 K": -65, "500 K": -74, "700 K": -84}, "D3(BJ)_dispersion's_part_of_PBE0's_value_kJ_per_mol": 13.2}, "barrier": {"path": "One step, in the reactant's spin, in which one molecule of the co-reactant binds to the centre, and passes a hydrogen to the leaving ligand's donor atom. No other mechanism was searched, and one may be faster. Any complex of the two reactants isn't calculated here. Where a Lewis acid meets a base such as NH3 or H2O, the barrier from their complex can be higher by 100 kJ/mol or more.", "search": "It's the lowest found in 48 tries with the learned potential OrbMol-v2, refined in PBE0-D3(BJ). Only the potential's own saddle, which lies close by, was followed downhill to both sides.", "check_against_measurements": "This kind of step is unchecked, as the check had no such case. A check on 9 measured activation energies (of β-hydride elimination from alkyls of B, Al and Ga, and of the decay of SiH4, Si2H6 and GeH4) missed its marks, as only 5 gave a saddle in PBE0. With ωB97M-V added for such saddles, 9 of the same cases give one, and ωB97M-V is off by a mean of 10 kJ/mol (6.3%), and most on Si2H6, whose saddle lies under its products. Its changes between like molecules are 83% off, and too few are clear for a verdict.", "notes": ["The saddle lies below the separate reactants, which first bind to each other.", "In enthalpy the saddle lies below the separate products, so parting those takes more than this barrier."], "from_the_separate_reactants_to_the_saddle_without_tunnelling": {"enthalpy_at_298_K_kJ_per_mol": {"ωB97M-V": -57.4, "PBE0-D3(BJ)": -61.4, "r²SCAN-D4": -66.1, "ωB97M(2)": -51.7, "CCSD(T)": -50.7}, "agreement": "The 5 values agree on its sign. They span 15 kJ/mol, or 27% of ωB97M-V's.", "its_parts_kJ_per_mol": {"ωB97M-V electronic energy": -54.7, "spin–orbit shift": 0.0, "PBE0-D3(BJ) zero-point energy": 3.9, "heating to 298 K": -6.7}, "PBE0-D3(BJ)_entropy_at_298_K_J_per_mol_K": -172, "ωB97M-V_Gibbs_energy_at_1_bar_kJ_per_mol": {"298 K": -6, "500 K": 29, "700 K": 63}, "D3(BJ)_dispersion's_part_of_PBE0's_value_kJ_per_mol": -17.9}, "saddle_in_PBE0-D3(BJ)": {"imaginary_wavenumber_cm⁻¹": 227, "breaking": [{"bond": "O–H", "length_Å": 1.057, "order": 0.58}, {"bond": "Al–N", "length_Å": 1.89, "order": 0.6}], "forming": [{"bond": "N–H", "length_Å": 1.606, "order": 0.22}, {"bond": "Al–O", "length_Å": 1.963, "order": 0.36}], "moving_hydrogen's_intrinsic_charge_e": 0.38, "centre's_intrinsic_charge_e": 1.17, "atoms_Å": "Al 0.000 0.000 0.000; C -3.420 -0.693 0.789; C -2.767 -0.567 -0.578; N -1.408 -1.082 -0.646; C -1.357 -2.530 -0.648; H -4.442 -0.309 0.769; H -2.859 -0.119 1.531; H -3.463 -1.731 1.124; H -2.751 0.490 -0.861; H -3.385 -1.080 -1.328; H -0.324 -2.870 -0.747; H -1.932 -2.943 -1.487; H -1.756 -2.984 0.268; C 3.091 0.544 -0.043; C 2.656 -0.461 1.003; N 1.311 -0.943 0.810; C 0.992 -1.967 1.772; H 2.405 1.396 -0.084; H 4.085 0.931 0.184; H 3.136 0.089 -1.036; H 3.355 -1.312 0.997; H 2.769 -0.003 2.003; H 1.635 -2.852 1.654; H -0.043 -2.299 1.670; H 1.120 -1.618 2.810; C -0.205 1.237 2.839; C -0.623 2.204 1.752; N -0.435 1.696 0.417; C -0.871 2.657 -0.563; H -0.770 0.301 2.785; H -0.388 1.671 3.824; H 0.856 0.991 2.768; H -1.682 2.476 1.908; H -0.062 3.144 1.878; H -0.317 3.605 -0.473; H -1.939 2.908 -0.456; H -0.716 2.289 -1.578; O 0.367 0.072 -1.927; H -0.481 -0.553 -1.846; H 1.129 -0.438 -2.212"}}, "rates": {"method": "Transition-state theory for this one path, with no tunnelling or recrossing, for a free precursor molecule in 100 Pa of the co-reactant. It's capped where the step or its reverse would outrun the collisions of hard spheres 5 Å across. Where the two bind by over about 90 kJ/mol, most of the precursor can be held as their complex, and reacts more slowly than this. It's the forward rate alone, in the high-pressure limit, so a small molecule at a reactor's pressure can be far slower, and a surface far faster. The rates aren't checked against measurements, and an error of 10 kJ/mol changes one 8-fold at 300 °C. The methods share their entropies, whose error can be tenfold too, and isn't in the spread.", "200 °C": {"log10_of_the_rate_per_s": {"ωB97M-V": 7.0, "PBE0-D3(BJ)": 7.0, "r²SCAN-D4": 7.0, "ωB97M(2)": 6.7, "CCSD(T)": 6.6}, "spread_across_methods_in_powers_of_ten": 0.4, "at the cap that the reactants' meeting sets": ["ωB97M-V", "PBE0-D3(BJ)", "r²SCAN-D4"]}, "300 °C": {"log10_of_the_rate_per_s": {"ωB97M-V": 6.3, "PBE0-D3(BJ)": 6.7, "r²SCAN-D4": 6.9, "ωB97M(2)": 5.8, "CCSD(T)": 5.7}, "spread_across_methods_in_powers_of_ten": 1.2, "at the cap that the reactants' meeting sets": ["r²SCAN-D4"], "in_ωB97M-V": {"set_by": "the saddle", "ΔH_kJ_per_mol": -58, "log10_of_the_prefactor_of_exp(−ΔH/RT)_per_s": 1.0}}, "400 °C": {"log10_of_the_rate_per_s": {"ωB97M-V": 5.6, "PBE0-D3(BJ)": 5.9, "r²SCAN-D4": 6.3, "ωB97M(2)": 5.2, "CCSD(T)": 5.1}, "spread_across_methods_in_powers_of_ten": 1.2, "in_ωB97M-V": {"set_by": "the saddle", "ΔH_kJ_per_mol": -57, "log10_of_the_prefactor_of_exp(−ΔH/RT)_per_s": 1.2}}}, "species": [{"species": "Al(NEtMe)3", "name": "tris(ethylmethylamido)aluminium", "formula": "C9H24AlN3", "spin": "singlet", "starts_relaxed": {"by the learned potential": 48, "by DFT, until clearly higher": 2}, "in_PBE0-D3(BJ)": {"bonds_to_the_centre": [{"ligand": "NEtMe", "count": 3, "distances_Å": {"Al–N": 1.78}, "bond_order": 0.85, "relaxed_force_constant_N_per_m": 369, "ligand's_intrinsic_charge_e": -0.39}], "angles_degrees": {"N–Al–N": [119, 120, 121]}, "centre's_charge_e": {"intrinsic": 1.17, "Bader": 2.43}, "dipole_moment_D": 0.04, "highest_filled_level_eV": -5.9, "orbital_gap_eV": 5.63, "zero_point_energy_kJ_per_mol": 873.5, "entropy_at_298_K_J_per_mol_K": 578, "strongest_harmonic_infrared_bands_[cm⁻¹,km/mol]": [[1044, 327], [1230, 206], [2961, 243], [2973, 302], [3121, 128]], "atoms_Å": "Al 0.000 0.000 0.000; C -3.598 -1.353 0.358; C -2.723 -0.556 -0.600; N -1.341 -0.981 -0.639; C -1.148 -2.278 -1.240; H -4.620 -0.969 0.355; H -3.210 -1.286 1.377; H -3.642 -2.408 0.084; H -2.758 0.497 -0.307; H -3.159 -0.610 -1.610; H -0.084 -2.503 -1.334; H -1.583 -2.317 -2.249; H -1.600 -3.095 -0.662; C 3.287 0.055 2.126; C 2.741 -0.226 0.734; N 1.418 -0.810 0.706; C 1.367 -2.152 1.233; H 3.401 -0.861 2.709; H 4.270 0.528 2.063; H 2.621 0.722 2.678; H 2.720 0.710 0.167; H 3.448 -0.885 0.205; H 2.064 -2.821 0.706; H 0.363 -2.567 1.122; H 1.616 -2.199 2.300; C 1.643 3.552 0.269; C 0.568 2.652 0.864; N -0.085 1.775 -0.083; C -0.887 2.471 -1.060; H 2.418 2.960 -0.222; H 2.114 4.151 1.051; H 1.230 4.242 -0.468; H 1.018 2.040 1.652; H -0.184 3.285 1.362; H -0.291 3.121 -1.712; H -1.651 3.103 -0.582; H -1.404 1.760 -1.707"}}, {"species": "H2O", "name": "water", "formula": "H2O", "smiles": "O", "spin": "singlet"}, {"species": "Al(NEtMe)2(OH)", "name": "bis(ethylmethylamido)(hydroxo)aluminium", "formula": "C6H17AlN2O", "spin": "singlet", "starts_relaxed": {"by the learned potential": 40, "by DFT, until clearly higher": 3}, "in_PBE0-D3(BJ)": {"bonds_to_the_centre": [{"ligand": "NEtMe", "count": 2, "distances_Å": {"Al–N": 1.77}, "bond_order": 0.86, "relaxed_force_constant_N_per_m": 388, "ligand's_intrinsic_charge_e": -0.39}, {"ligand": "OH", "count": 1, "distances_Å": {"Al–O": 1.702}, "bond_order": 0.79, "relaxed_force_constant_N_per_m": 383, "ligand's_intrinsic_charge_e": -0.51}], "angles_degrees": {"N–Al–N": [124], "N–Al–O": [115, 121]}, "centre's_charge_e": {"intrinsic": 1.3, "Bader": 2.46}, "dipole_moment_D": 1.36, "highest_filled_level_eV": -5.96, "orbital_gap_eV": 5.52, "zero_point_energy_kJ_per_mol": 618.6, "entropy_at_298_K_J_per_mol_K": 496, "strongest_harmonic_infrared_bands_[cm⁻¹,km/mol]": [[609, 156], [720, 100], [1045, 212], [1225, 164], [2977, 289]], "atoms_Å": "Al 0.000 0.000 0.000; C 3.017 2.127 -1.184; C 2.623 0.682 -0.913; N 1.686 0.509 0.174; C 2.265 0.736 1.480; H 3.718 2.187 -2.020; H 2.137 2.726 -1.431; H 3.497 2.581 -0.316; H 2.197 0.252 -1.824; H 3.533 0.098 -0.705; H 2.575 1.778 1.632; H 3.152 0.106 1.634; H 1.546 0.491 2.262; C 0.027 -0.150 -3.875; C -0.453 0.725 -2.727; N -0.871 -0.003 -1.548; C -2.115 -0.714 -1.726; H -0.760 -0.818 -4.229; H 0.873 -0.767 -3.564; H 0.343 0.464 -4.721; H -1.285 1.353 -3.080; H 0.346 1.418 -2.450; H -2.046 -1.514 -2.474; H -2.922 -0.038 -2.043; H -2.429 -1.184 -0.791; O -0.757 -0.506 1.438; H -1.697 -0.617 1.543"}}, {"species": "HNEtMe", "name": "ethylmethylamine", "formula": "C3H9N", "smiles": "CCNC", "spin": "singlet"}], "run_times": ["search over shapes, conformers and spins, with the learned potential OrbMol-v2, 4 runs (3 to 37 atoms): 13 to 404 s each on 4 vCPUs (AMD EPYC).", "PBE0-D3(BJ) relaxations and vibrations, in the DFT code (37 atoms): 279 s on 16 vCPUs (AMD EPYC).", "single points in four functionals, with PBE0's charges and bond orders, in the DFT code, 2 runs (37 to 40 atoms): 208 to 285 s each on 16 vCPUs (AMD EPYC).", "PBE0-D3(BJ) relaxations and vibrations, in the DFT code, 2 runs (3 to 13 atoms): 7 to 25 s each on 4 vCPUs (AMD EPYC).", "single points in four functionals, with PBE0's charges and bond orders, in the DFT code, 2 runs (3 to 13 atoms): 13 to 39 s each on 4 vCPUs (AMD EPYC).", "PBE0-D3(BJ) relaxations and vibrations, in the DFT code (27 atoms): 289 s on 8 vCPUs (AMD EPYC).", "single points in four functionals, with PBE0's charges and bond orders, in the DFT code (27 atoms): 174 s on 8 vCPUs (AMD EPYC).", "CCSD(T) in a triple-zeta basis, and MP2 in a quadruple-zeta one, in the DFT code, 3 runs (27 to 40 atoms): 25 to 90 s each on one H200.", "CCSD(T) in a triple-zeta basis, and MP2 in a quadruple-zeta one, in the DFT code (3 atoms): 3 s on 4 vCPUs (AMD EPYC).", "CCSD(T) in a triple-zeta basis, and MP2 in a quadruple-zeta one, in the DFT code (13 atoms): 26 s on 8 vCPUs (AMD EPYC).", "search for the saddle point, with the learned potential OrbMol-v2 (40 atoms): 2,497 s on 4 vCPUs (AMD EPYC).", "PBE0-D3(BJ) saddle search and vibrations, in the DFT code (40 atoms): 405 s on 16 vCPUs (AMD EPYC)."]}